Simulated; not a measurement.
{"material": "amorphous SiO₂/largely crystalline HfO₂ with an oxide layer of W, at 10.9×10¹⁴ cations/cm²", "family": "thinner and thicker dipole layers between amorphous silica and largely crystalline hafnia", "design": {"dopant": "W", "codopant": null, "share": 50, "cations": 12}, "added_cations_1e14_per_cm2": {"W": 10.88}, "method": "Learned potentials made this structure. NEP89 quenched the two films, and PET-MAD relaxed them, and then, with every mass set to 25 u, melted the middle of the stack at 5000 K, held it at 3200 K for 4.5 ps, cooled it to 1400 K in 9 ps and then to 100 K, and relaxed it. r²SCAN at 500 eV (PAW, Γ point, dipole correction) then relaxed it for up to 12 steps, towards 0.12 eV/Å. Atoms tagged 0 stayed where the potentials put them, and those tagged 2 moved as one body. The undoped stacks' and crystalline oxides' values were calculated beforehand in the DFT code, with the same PAW files. A threshold shift is the vacuum step of a blank, which is the same stack with a layer of HfO₂, less this stack's. Each film's order is measured by the strongest Bragg peak of its outermost 12 cations, which is 1 in a perfect crystal. With only that many atoms, even a glass has a sizeable peak by chance. They are mostly atoms that are held during the melt, so either film can be less ordered nearer the layer. A cell counts only if a chain of bonds to oxygen joins the silica to the hafnia. By our own rule, a bond is within 1.25 times the sum of two covalent radii, or 3.1 Å for Ag, Cd, Hg, Tl, Pb, Bi and Po. This test wasn't applied to the blank's cells, or to those of the check against measurements. The blank's layer has as many cations as this one. What HSE06 adds to the blank is taken from a blank with eight.", "check_against_measurements": "At this dose the method failed its check. With La, Al and Y, mean shifts from the blank were 0.37 V off, where predicting no shift gives 0.29, though the three came out in the measured order. From the stack with no layer, which wasn't the check's zero, they were 0.20 V off. The measured values were interpolated or scaled from other doses, and the other elements and quantities are unchecked at this one. No measured shift was compared for W.", "limits": "There is no silicon channel, gate metal or fixed charge, and the layer was put at the interface by hand. The potentials have no explicit long-range electrostatics. PET-MAD's energies favour large dipoles more than r²SCAN's do, so it probably exaggerates differences between layers. The slab's free faces can set its gap. The melt's height is fixed by an assumed volume for each oxide, which the added thickness mostly repeats.", "zero_of_the_shifts": "The blank only adds HfO₂ to HfO₂, which should shift nothing, yet its vacuum step lies 0.41 ± 0.05 V from that of the stack with no layer, for an unknown cause. So the zero of these shifts is unsure by about that much, and those from the blank were mostly more negative than the measured ones. This layer's mean shift is negative from the blank and positive from the stack with no layer, so the calculation doesn't show which way it moves a threshold.", "threshold_shift_of_all_cells_V": {"mean": -0.392, "standard_error": 0.086, "cells": 108, "mean_from_the_stack_with_no_layer": 0.01}, "r2SCAN": {"vacuum_step_hafnia_less_silica_eV": 0.788, "slab_gap_eV": 1.506, "highest_filled_state_shares": {"Si": 0.0, "O": 0.95, "Hf": 0.04, "W": 0.01}, "lowest_empty_state_shares": {"Si": 0.01, "O": 0.36, "Hf": 0.0, "W": 0.62}, "threshold_shift_V": -1.528, "largest_force_left_eV_per_angstrom": 1.009, "dopants": {"W": {"effective_coordination_number": 4.31, "oxygen_bond_angstrom": 1.826, "share_of_its_oxygens_on_Si": 0.18, "share_of_its_oxygens_on_Hf": 0.51}}, "strongest_Bragg_peak_of_the_outermost": {"Hf": 0.88, "Si": 0.7}, "fewest_bonds_to_cut_to_part_the_films": 6, "Si_O_Si_bridges": 43, "oxygens_on_one_Si": 10, "O_O_bonds": 0}, "structure_from_the_learned_potentials": {"cell_angstrom": [10.5, 10.5, 34.0], "elements": "Si O O Si Si Si Si O O Si Si O Si O O O O O O Si O O Si O O O O Si O Si O Si O O O O O O Si O O O Si O Si O Si Si O Si O Si Si O O Si O O O O O O O Si O Si O O O O O O O O O O Hf O O O O O O Hf Hf O Hf Hf Hf Hf O Hf O O Hf Hf Hf O O O O O O Hf Hf O O O O O O O Hf O O Hf O O O O O Hf O Hf O O O O O O O Hf O Hf O Hf Hf O O O Hf O Hf Hf O O W W O W O O O W O O O O W W O O O O O O O O O O O O O W O O W O O W O O W O O W O W O O O O", "tags": "111001111100101010001101100110101000101010111000011100101001101101110101111211211211111112111211211121221121112122111221211122121221121121112211111111111111111111111111111111111111111111111111", "positions_angstrom": [[4.855, 2.554, 11.4], [3.022, 5.449, 10.038], [3.249, 9.794, 12.168], [3.596, 3.694, 6.766], [5.059, 10.08, 8.586], [8.034, 4.893, 12.141], [10.251, 10.017, 13.982], [7.574, 0.537, 11.704], [1.337, 9.852, 13.884], [0.183, 7.573, 15.446], [6.963, 6.134, 8.354], [6.933, 4.547, 8.644], [8.761, 10.0, 11.188], [4.485, 0.013, 5.376], [4.265, 9.763, 9.912], [4.47, 0.942, 7.89], [0.57, 3.144, 20.448], [0.477, 1.61, 8.033], [4.698, 9.013, 7.438], [1.615, 8.083, 7.225], [5.155, 1.253, 12.312], [0.293, 6.162, 9.41], [4.222, 6.594, 6.719], [1.277, 5.919, 11.8], [8.209, 3.929, 10.834], [10.227, 4.294, 7.375], [6.672, 10.283, 8.753], [3.727, 8.727, 11.03], [6.011, 9.344, 13.337], [5.058, 1.201, 6.373], [9.462, 5.229, 12.751], [3.952, 9.093, 5.974], [9.684, 10.38, 9.869], [4.401, 7.62, 5.438], [2.312, 8.982, 6.016], [0.42, 6.954, 7.153], [2.077, 5.499, 16.598], [8.428, 6.353, 7.651], [3.008, 3.906, 9.578], [5.656, 6.439, 7.461], [9.757, 8.837, 15.004], [4.059, 3.789, 8.314], [2.914, 9.808, 13.767], [3.431, 2.75, 10.653], [7.319, 3.308, 9.608], [4.502, 2.638, 5.922], [7.608, 0.792, 7.854], [0.862, 3.185, 7.85], [8.03, 2.126, 8.725], [6.687, 7.547, 11.042], [6.86, 6.255, 18.755], [1.691, 6.373, 10.32], [9.959, 5.845, 7.892], [2.048, 3.235, 6.75], [7.872, 8.636, 11.152], [10.395, 0.1, 8.287], [6.761, 7.192, 9.497], [1.39, 3.783, 9.277], [3.802, 5.15, 6.118], [2.438, 7.854, 10.499], [3.608, 8.356, 14.069], [8.996, 0.065, 7.425], [9.805, 1.898, 18.188], [6.43, 0.371, 12.86], [0.916, 9.347, 8.026], [0.476, 5.579, 13.117], [5.992, 2.691, 10.284], [5.095, 7.845, 11.379], [6.688, 1.162, 6.538], [9.727, 9.861, 12.475], [2.917, 7.122, 7.634], [7.167, 6.22, 11.828], [4.116, 0.612, 24.618], [1.629, 3.348, 23.811], [9.071, 4.63, 18.328], [6.837, 0.304, 28.624], [3.356, 0.838, 16.879], [8.632, 5.56, 23.531], [8.767, 6.081, 26.984], [3.2, 10.122, 22.326], [4.666, 0.561, 19.801], [10.031, 4.04, 26.243], [1.158, 4.32, 13.903], [7.626, 3.883, 23.004], [9.704, 7.189, 22.96], [5.934, 3.207, 21.742], [2.823, 1.389, 23.182], [5.298, 7.062, 23.938], [0.243, 2.425, 25.151], [5.365, 5.881, 27.494], [9.256, 7.646, 24.918], [5.598, 2.31, 25.594], [6.093, 5.377, 22.991], [3.678, 9.472, 27.452], [6.755, 10.432, 23.708], [10.434, 5.957, 25.68], [7.704, 7.659, 26.278], [4.206, 2.966, 24.007], [5.391, 1.131, 16.95], [6.872, 2.126, 23.971], [6.749, 4.882, 28.468], [2.418, 4.648, 19.076], [0.469, 7.582, 26.748], [5.597, 9.923, 27.434], [2.517, 8.438, 23.041], [6.697, 8.531, 24.684], [7.511, 2.747, 26.534], [6.15, 6.274, 25.683], [2.273, 4.877, 21.608], [6.008, 0.685, 21.806], [2.089, 2.544, 26.369], [9.597, 3.106, 23.623], [2.841, 0.616, 26.196], [6.163, 7.951, 27.604], [5.705, 8.851, 22.568], [4.265, 4.482, 22.467], [8.75, 3.904, 21.366], [6.482, 0.336, 25.817], [4.723, 4.168, 26.471], [3.81, 6.984, 22.369], [3.611, 6.612, 27.996], [2.996, 4.162, 25.399], [3.485, 7.997, 24.908], [10.454, 7.861, 20.022], [8.646, 9.338, 26.895], [9.99, 0.872, 26.339], [8.941, 1.312, 20.967], [9.002, 2.468, 28.573], [0.625, 8.733, 23.762], [1.938, 5.707, 25.962], [4.558, 1.358, 27.02], [2.95, 6.551, 20.425], [3.264, 2.542, 21.473], [8.279, 0.996, 27.455], [7.432, 6.132, 16.265], [10.337, 9.396, 25.622], [8.403, 4.123, 27.669], [8.724, 10.388, 23.347], [1.465, 0.785, 24.586], [10.13, 6.13, 21.194], [2.561, 7.74, 26.752], [1.556, 9.671, 26.5], [8.737, 2.992, 19.588], [0.256, 4.387, 22.316], [4.818, 3.863, 12.412], [4.52, 3.09, 19.349], [6.947, 1.462, 16.049], [5.287, 9.515, 20.82], [8.341, 0.491, 16.606], [9.87, 0.035, 21.691], [6.81, 3.833, 19.446], [4.67, 5.35, 20.56], [1.172, 0.572, 16.666], [5.447, 4.432, 14.032], [5.154, 4.648, 17.214], [6.654, 9.043, 19.93], [9.895, 0.955, 14.65], [6.161, 8.884, 15.926], [5.514, 5.064, 18.845], [5.336, 8.058, 14.68], [4.016, 8.389, 20.299], [9.227, 8.603, 21.598], [9.989, 6.502, 16.414], [0.799, 0.902, 22.237], [5.537, 3.044, 15.032], [3.503, 0.28, 14.928], [1.55, 7.772, 21.402], [0.143, 9.883, 20.136], [3.659, 4.802, 14.586], [7.18, 1.535, 19.351], [9.071, 7.659, 18.568], [4.194, 7.246, 16.105], [1.648, 7.358, 18.835], [2.95, 7.635, 17.372], [1.533, 8.068, 16.205], [7.196, 4.187, 13.344], [2.149, 4.176, 15.497], [2.994, 2.746, 16.168], [0.434, 3.136, 16.061], [5.744, 2.048, 20.284], [6.978, 1.052, 14.24], [3.384, 9.352, 17.61], [10.229, 1.542, 16.476], [2.39, 1.818, 18.655], [3.903, 5.457, 24.195], [2.327, 3.105, 19.893], [4.023, 6.604, 18.532], [8.528, 6.19, 17.592], [7.713, 2.964, 16.401], [0.638, 5.928, 23.688], [0.609, 6.849, 14.077], [5.824, 6.351, 14.216]]}, "structure_after_r2SCAN": {"cell_angstrom": [10.5, 10.5, 34.0], "elements": "Si O O Si Si Si Si O O Si Si O Si O O O O O O Si O O Si O O O O Si O Si O Si O O O O O O Si O O O Si O Si O Si Si O Si O Si Si O O Si O O O O O O O Si O Si O O O O O O O O O O Hf O O O O O O Hf Hf O Hf Hf Hf Hf O Hf O O Hf Hf Hf O O O O O O Hf Hf O O O O O O O Hf O O Hf O O O O O Hf O Hf O O O O O O O Hf O Hf O Hf Hf O O O Hf O Hf Hf O O W W O W O O O W O O O O W W O O O O O O O O O O O O O W O O W O O W O O W O O W O W O O O O", "tags": "111001111100101010001101100110101000101010111000011100101001101101110101111211211211111112111211211121221121112122111221211122121221121121112211111111111111111111111111111111111111111111111111", "positions_angstrom": [[4.926, 2.706, 11.533], [3.04, 5.517, 9.914], [3.235, 9.801, 12.122], [3.596, 3.694, 6.766], [5.059, 10.08, 8.586], [8.176, 4.919, 12.097], [10.23, 10.042, 13.991], [7.487, 0.516, 11.638], [1.317, 9.951, 13.84], [0.189, 7.533, 15.389], [6.963, 6.134, 8.354], [6.933, 4.547, 8.644], [8.729, 10.018, 11.188], [4.485, 0.013, 5.376], [4.286, 9.762, 9.911], [4.47, 0.942, 7.89], [0.599, 3.021, 20.44], [0.477, 1.61, 8.033], [4.698, 9.013, 7.438], [1.615, 8.083, 7.225], [5.158, 1.352, 12.383], [0.288, 6.176, 9.406], [4.222, 6.594, 6.719], [1.402, 5.887, 11.757], [8.333, 3.958, 10.781], [10.227, 4.294, 7.375], [6.672, 10.283, 8.753], [3.74, 8.716, 11.014], [5.835, 9.331, 13.194], [5.058, 1.201, 6.373], [9.603, 5.273, 12.699], [3.952, 9.093, 5.974], [9.668, 10.379, 9.858], [4.401, 7.62, 5.438], [2.312, 8.982, 6.016], [0.42, 6.954, 7.153], [2.194, 5.56, 16.594], [8.428, 6.353, 7.651], [3.02, 3.945, 9.588], [5.656, 6.439, 7.461], [9.762, 8.768, 14.883], [4.059, 3.789, 8.314], [2.882, 9.746, 13.718], [3.502, 2.936, 10.776], [7.354, 3.328, 9.622], [4.502, 2.638, 5.922], [7.608, 0.792, 7.854], [0.862, 3.185, 7.85], [8.03, 2.126, 8.725], [6.708, 7.532, 11.039], [6.872, 6.302, 18.418], [1.71, 6.403, 10.278], [9.959, 5.845, 7.892], [2.048, 3.235, 6.75], [7.903, 8.61, 11.194], [10.395, 0.1, 8.287], [6.816, 7.212, 9.483], [1.39, 3.783, 9.277], [3.802, 5.15, 6.118], [2.427, 7.891, 10.45], [3.483, 8.234, 13.945], [8.996, 0.065, 7.425], [9.865, 1.76, 18.182], [6.38, 0.346, 12.848], [0.916, 9.347, 8.026], [0.626, 5.572, 13.096], [6.046, 2.784, 10.381], [5.092, 7.783, 11.308], [6.688, 1.162, 6.538], [9.693, 9.995, 12.475], [2.917, 7.122, 7.634], [7.222, 6.187, 11.788], [4.171, 0.474, 24.625], [1.657, 3.184, 23.824], [9.235, 4.486, 18.261], [6.876, 0.125, 28.633], [3.331, 0.79, 16.833], [8.788, 5.332, 23.528], [8.806, 5.902, 26.993], [3.217, 9.893, 22.384], [4.592, 0.351, 19.889], [10.07, 3.861, 26.251], [1.342, 4.316, 13.868], [7.671, 3.701, 23.024], [9.791, 7.036, 22.96], [5.988, 3.083, 21.719], [2.863, 1.2, 23.182], [5.34, 6.9, 23.979], [0.278, 2.244, 25.178], [5.404, 5.702, 27.502], [9.284, 7.453, 24.912], [5.624, 2.149, 25.616], [6.171, 5.237, 23.008], [3.716, 9.293, 27.461], [6.77, 10.26, 23.745], [10.471, 5.778, 25.695], [7.742, 7.48, 26.286], [4.232, 2.82, 23.982], [5.407, 1.019, 16.948], [6.903, 1.971, 23.988], [6.788, 4.703, 28.476], [2.472, 4.568, 19.096], [0.508, 7.402, 26.756], [5.636, 9.744, 27.442], [2.525, 8.192, 23.053], [6.733, 8.368, 24.713], [7.55, 2.568, 26.543], [6.189, 6.1, 25.69], [2.354, 4.667, 21.598], [5.931, 0.507, 21.896], [2.128, 2.365, 26.377], [9.633, 2.9, 23.63], [2.88, 0.436, 26.205], [6.202, 7.772, 27.613], [5.713, 8.653, 22.61], [4.33, 4.371, 22.496], [8.78, 3.71, 21.375], [6.521, 0.157, 25.825], [4.762, 3.988, 26.479], [3.84, 6.735, 22.364], [3.65, 6.433, 28.004], [3.027, 3.986, 25.414], [3.529, 7.818, 24.904], [10.411, 7.643, 19.983], [8.685, 9.159, 26.904], [10.029, 0.693, 26.348], [8.977, 1.136, 20.868], [9.041, 2.289, 28.582], [0.656, 8.554, 23.779], [1.977, 5.528, 25.97], [4.596, 1.179, 27.029], [2.962, 6.385, 20.412], [3.323, 2.331, 21.446], [8.318, 0.817, 27.463], [7.489, 5.396, 16.108], [10.374, 9.2, 25.659], [8.442, 3.944, 27.678], [8.712, 10.213, 23.273], [1.519, 0.623, 24.587], [10.152, 5.93, 21.189], [2.6, 7.56, 26.76], [1.595, 9.492, 26.509], [8.768, 2.859, 19.606], [0.281, 4.223, 22.372], [5.011, 3.973, 12.577], [4.592, 2.966, 19.413], [7.03, 0.894, 16.131], [5.251, 9.318, 20.898], [8.077, -0.207, 16.93], [9.88, -0.149, 21.636], [7.016, 3.956, 19.313], [4.77, 5.274, 20.492], [1.252, 0.712, 16.538], [5.784, 4.526, 14.181], [5.047, 4.483, 17.305], [6.626, 8.893, 19.996], [9.785, 0.899, 14.77], [6.102, 9.152, 15.724], [5.63, 4.99, 18.832], [5.222, 8.127, 14.652], [3.986, 8.211, 20.343], [9.248, 8.407, 21.581], [9.854, 6.408, 16.165], [0.81, 0.686, 22.213], [5.771, 3.148, 15.144], [3.561, 0.132, 14.898], [1.545, 7.552, 21.408], [0.149, 9.667, 20.098], [3.897, 4.929, 14.649], [7.079, 1.55, 19.428], [9.19, 7.34, 18.463], [4.219, 7.384, 16.082], [1.67, 7.275, 18.849], [2.918, 7.615, 17.417], [1.472, 8.058, 16.235], [7.425, 4.197, 13.354], [2.389, 4.275, 15.437], [3.055, 2.745, 16.058], [0.521, 3.276, 16.098], [5.62, 1.826, 20.394], [7.037, 0.8, 14.26], [3.318, 9.356, 17.643], [10.264, 1.736, 16.45], [2.474, 1.787, 18.623], [3.967, 5.286, 24.236], [2.361, 3.016, 19.914], [4.044, 6.611, 18.459], [8.508, 5.892, 17.442], [8.095, 2.326, 16.318], [0.74, 5.788, 23.686], [0.789, 6.841, 14.046], [5.994, 6.525, 14.223]]}, "notes_on_the_results": {"note": "This is one small cell. Its step scatters from cell to cell by 0.6 to 1.2 V, depending on the layer, so only the mean of many is a prediction. A state's shares are as the DFT code divides it among the atoms, and another division would give other shares. In 25 of the 108 cells in the mean, cutting 3 bonds or fewer would part the two films. The other 83 have a mean shift of −0.36 ± 0.10 V."}, "run_times": ["melt and quench of 2 cells with the learned potential PET-MAD, 64 runs (192 atoms): 2,823 to 6,207 s each on 4 vCPUs (AMD EPYC, Intel Xeon).", "r²SCAN relaxation, 128 runs (192 atoms): 179 to 1,510 s each on 16 vCPUs (AMD EPYC, Intel Xeon).", "HSE06 single point, 4 runs (192 atoms): 663 to 1,367 s each on 16 vCPUs (AMD EPYC, Intel Xeon)."]}